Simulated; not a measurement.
{"formula": "LiVO(CO3)", "space_group": "P2_1/c", "property": "relaxed structure and formation energy", "method": {"name": "r²SCAN+U (U = 1 eV on V)", "program": "dft", "known_error": "On oxides and halides with a U in our tests, it missed measured formation enthalpies by 0.03 eV per atom and volumes by 1% on average. Its competing phases and elements may have used any of our builds. Put on one zero, their energies agreed within 0.13 meV per atom in nine of ten, but about one magnetic run in fifty ended in another state."}, "notes": ["A learned potential took the relaxation's first steps, and DFT finished it. No distortion of lower symmetry was looked for, except any that an order of spins or orbitals brings, so the crystal may be unstable against one.", "The hull is built from a list of measured and predicted phases of these elements, in the same method. Most of those were relaxed by a learned potential and then loosely by DFT, which in a few left the potential's cell as it was.", "The energies of the metals with a U, and of O₂, F₂ and Cl₂, each have a shift that is fitted to measured formation enthalpies.", "A label such as O1 counts that element's sites, in the structure's order.", "The formation energy is relative to bcc Li, V's fitted energy, graphite and O₂'s fitted energy.", "In our tests on oxides, the gap in r²SCAN with a U missed measured ones by 0.5 eV on average, and was about as often too wide as too narrow.", "r²SCAN+U can choose the wrong magnetic order, or give one to a crystal that really has none."], "caution": "Some of these results are doubtful; see the notes after them.", "structure": {"cell": {"a": 3.118, "b": 9.261, "c": 9.24, "beta": 91.61}, "sites": [["Li", "4e", 0.2496, 0.1927, 0.4078], ["V", "4e", 0.2629, 0.5612, 0.3813], ["C", "4e", 0.245, 0.6307, 0.8348], ["O", "4e", 0.2343, 0.5077, 0.7606], ["O", "4e", 0.2403, 0.6288, 0.9689], ["O", "4e", 0.2466, 0.1122, 0.9983], ["O", "4e", 0.2654, 0.7495, 0.7606]], "relaxed_in": "r²SCAN+U (U = 1 eV on V)", "before_relaxation": {"source": "a calculated one from the Materials Project", "space_group": "P2_1/c", "cell": {"a": 3.185, "b": 9.364, "c": 9.43, "beta": 91.5}, "sites": [["Li", "4e", 0.2473, 0.1919, 0.4085], ["V", "4e", 0.2599, 0.5614, 0.3812], ["C", "4e", 0.2441, 0.6302, 0.834], ["O", "4e", 0.2347, 0.5071, 0.7602], ["O", "4e", 0.2431, 0.6278, 0.9668], ["O", "4e", 0.2485, 0.1127, 0.9986], ["O", "4e", 0.2595, 0.7488, 0.7606]]}}, "values": {"formation_energy_eV_per_atom": -2.1, "energy_above_hull_meV_per_atom": 41, "band_gap_eV": 1.22, "gap_is_direct": false, "least_direct_gap_eV": 1.35, "density_g_per_cm3": 3.33, "volume_Å3_per_atom": 9.53, "magnetic_order": "ferromagnetic", "kind_of_order_is_decided_in_this_method": false, "net_moment_μB_per_formula_unit": 2.0, "dimensions_of_bonding": 3, "is_polar": false, "nearest_neighbours_Å": {"C–O": 1.24, "V–O": 1.92, "Li–O": 1.99}, "neighbours": {"Li": "6 O (3 at 1.99 to 2.02 and 3 at 2.26 to 2.30 Å) [LiO₆ octahedron, uneven bonds, angles 77 to 101°]", "V": "6 O at 1.92 to 2.17 Å [VO₆ octahedron, uneven bonds, angles 81 to 104°]", "C": "3 O (1 at 1.24, 1 at 1.30 and 1 at 1.33 Å)", "O1": "1 C at 1.33 Å, 2 V at 2.10 and 2.17 Å and 1 Li at 2.30 Å", "O2": "1 C at 1.24 Å and 2 Li at 2.02 Å", "O3": "3 V (1 at 1.92, 1 at 1.94 and 1 at 2.02 Å) and 1 Li at 1.99 Å", "O4": "1 C at 1.30 Å, 1 V at 2.08 Å and 2 Li at 2.26 and 2.27 Å"}, "shortest_distances_of_other_pairs_Å": {"V–V": 2.85, "Li–Li": 3.12, "Li–V": 3.31}, "lowest_mixture_of_other_formulas": [{"formula": "LiV(CO3)2", "space_group": "R-3", "share_of_atoms": 0.42, "formation_energy_eV_per_atom": -1.974, "structure_is_from": "the Materials Project"}, {"formula": "Li2CO3", "space_group": "C2/c", "share_of_atoms": 0.302, "formation_energy_eV_per_atom": -2.098, "structure_is_from": "the Materials Project"}, {"formula": "V3O5", "space_group": "P-1", "share_of_atoms": 0.269, "formation_energy_eV_per_atom": -2.519, "structure_is_from": "the Materials Project"}, {"formula": "C", "share_of_atoms": 0.008}], "energy_above_that_mixture_meV_per_atom": 41}, "notes_on_the_results": {"notes": ["Another state ties with parallel spins, which are shown by convention.", "Through its 6 O, Li shares edges with 2 Li and 2 V, and corners with 3 V and 5 C. Through its 6 O, V shares edges with 2 Li and 4 V, and corners with 3 Li and 3 C. Through its 3 O, C shares corners with 5 Li and 3 V.", "No other structure of this formula was found to lie lower.", "The magnetic order is undecided, since the lowest states are too close to rank with confidence.", "The gap depends on the order: in r²SCAN+U and on the same k-points, another state, with opposed spins and no net moment, has a gap that is 0.06 eV wider.", "Occupations of the d shells' natural orbitals, out of 1 for each spin, with U = 1 eV on V: V, majority 0.99, 0.97, 0.29, 0.22, 0.16 and minority 0.23, 0.19, 0.10, 0.07, 0.06.", "The electrons with a U may settle in several states, and this is the lowest that a search found in this cell.", "The band gap is indirect, from a point near k = (0.21, 0.04, −0.29) to the zone-boundary point k = (0.5, 0, 0). Both edges of the gap belong to the majority spin. The least direct gap within one spin lies at the zone-boundary point k = (0.5, 0, 0). Here k is in the reciprocal axes of the conventional cell."]}, "run_times": {"relaxation_and_ground_state": ["The learned potential PET-OMat, first guess at the structure, which DFT may not use (28 atoms): 11 s on 4 vCPUs (AMD EPYC).", "r²SCAN+U single point, 10 runs (28 atoms): from 20 s (32 k-points, spin-polarised, light settings) to 56 s (32 k-points, spin-polarised) on 4 vCPUs (Intel Xeon), summing to 5.1 min.", "r²SCAN+U single point, 16 runs (spin-polarised): from 6 s (28 atoms, 28 k-points, light settings) to 42 s (28 atoms, 144 k-points) on 16 vCPUs, summing to 4.4 min.", "r²SCAN+U search for the lowest filling of the orbitals, 2 runs (28 atoms, 12 k-points, spin-polarised, light settings): 29 s to 2.5 min each on 4 vCPUs (Intel Xeon).", "r²SCAN+U relaxation, 7 runs: from 20 s (28 atoms, 32 k-points, 15 steps) to 1.7 min (28 atoms, 144 k-points, spin-polarised, 2 steps) on 16 vCPUs (Intel Xeon), summing to 6.0 min.", "r²SCAN+U single point with band energies, 3 runs (28 atoms, 144 k-points, spin-polarised): from 12 s (bands at 17 k-points) to 48 s (bands at 91 k-points) on 16 vCPUs, summing to 89 s.", "Together these used 3.7 vCPU-hours."]}}